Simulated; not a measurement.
{"formula": "CuPd2S4", "space_group": "Fd-3m", "property": "orbital make-up of the electronic states", "method": {"name": "r²SCAN, with Löwdin's projections of the states", "program": "our DFT code", "known_error": "In our tests on 61 crystals, our DFT code and VASP agreed within 0.05 eV on a centre and 1 point on a share nine times in ten, but another choice of orbitals often changes a share by 10 to 60% of itself, and typically moves a centre by 0.1 eV, or by 0.3 for an early metal's d and 0.7 for a metal's p."}, "notes": ["Our DFT code projects the states on free atoms' orbitals, made orthogonal by Löwdin's method, and our own script averages over energy, so counts and shares are approximate.", "A shell's centre is the mean energy of the middle 80% of its filled states, over all its element's atoms, and its marks are the means around their 10% and 90% points. Its count includes its share of the bonds, so a formally empty shell has one too.", "Energies are from the Fermi level, and states are counted down to −12 eV, or −17 for S 3p. A shell may have gaps between its marks, so its centre is a mean and needn't be a level. Weight in a distant band can pull a mark far out, and the centre too.", "Densities of states are of both spins, and are converged to about 5%, except beside narrow peaks and in dips. Those at the Fermi level are averaged over about 0.1 eV, so beside a steep edge they take in its tail.", "The rest of the states lies in shells that aren't named, such as most elements' outer s, or in no orbital, as between the atoms. Most metals' empty p shells aren't projected on, so their neighbours' counts and shares take in part of that weight."], "caution": "The crystal's structure or ground state is in some doubt; see the notes after the results.", "structure": {"origin_choice": 2, "cell": {"a": 9.942}, "sites": [["Cu", "8a", 0.125, 0.125, 0.125], ["Pd", "16d", 0.5, 0.5, 0.5], ["S", "32e", 0.2571, 0.2571, 0.2571]], "relaxed_in": "r²SCAN", "starting_structure": "a calculated one from the Open Quantum Materials Database"}, "values": {"filled_shells": {"Cu 3d": {"electrons_per_atom": 9.6, "centre_eV": -2.91, "lower_mark_eV": -4.7, "upper_mark_eV": -1.6}, "Pd 4d": {"electrons_per_atom": 8.6, "centre_eV": -4.35, "lower_mark_eV": -6.3, "upper_mark_eV": -2.3}, "S 3p": {"electrons_per_atom": 4.5, "centre_eV": -4.21, "lower_mark_eV": -6.5, "upper_mark_eV": -1.3}}, "states_at_the_fermi_level_per_eV_per_atom": 0.6, "mean_states_per_eV_per_atom_in_ranges_from_the_fermi_level": {"−1.5 to 0 eV": 0.38, "−0.3 to 0 eV": 0.42, "0 to 0.3 eV": 0.57, "0 to 1.5 eV": 0.67}, "shares_at_the_fermi_level_percent": {"S 3p": 49, "Pd 4d": 35, "Cu 3d": 5, "the rest": 12}, "states_at_the_fermi_level_per_eV_per_atom_of_its_element": {"Cu 3d": 0.2, "Pd 4d": 0.72, "S 3p": 0.51}}, "ground_state": {"method": "r²SCAN", "program": "our DFT code", "energy_above_hull_meV_per_atom": 44, "magnetic_order": "none"}, "notes_on_the_results": {"notes": ["Within 1.5 eV of the Fermi level the density of states, per eV and atom and averaged over about 0.1 eV, is highest (0.88) at +0.60 eV. It stays above half of that from −0.13 to +1.33 eV. Within 1.5 eV of the Fermi level it is lowest (0.005) at the upper end of that range.", "The remaining notes are on the crystal's structure and ground state.", "Another structure of this formula, one built by analogy with a form of CuPt₂S₄, in space group Cmmm, lies 10 meV per atom below the crystal."]}, "run_times": {"this_property": ["Our DFT code, r²SCAN single point with density of states (14 atoms, 6×6×6 k-mesh, 12×12×12 k-mesh for the density of states): 14 s on 16 vCPUs (Intel Xeon)."]}}